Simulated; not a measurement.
{"formula": "CaGa6Al2", "space_group": "Immm", "property": "Bader charges", "method": {"name": "r²SCAN, with Bader's analysis of the density", "program": "our DFT code", "known_error": "In our tests on over 100 crystals, our DFT code's and VASP's mean charges of an element differed by 0.01 e in the median, and by about 0.3 e at most, in perchlorates, where our DFT code's match a calculation with all the electrons."}, "notes": ["Sites are numbered by element in the order of the structure's list, and are given only where an element's atoms differ by 0.05 e or more.", "A Bader charge is not an oxidation state: in a salt it's usually smaller, and in an alloy it also counts how the atoms share the space.", "Our own script averages the atoms' charges, and gives any maximum of the density on a bond between two like atoms of a non-metal or metalloid to those atoms.", "Electrons between the atoms, as in an electride, count as an atom's unless the density has a maximum there."], "structure": {"cell": {"a": 4.025, "b": 7.224, "c": 12.076}, "sites": [["Ca", "2a", 0, 0, 0], ["Ga", "4h", 0, 0.1794, 0.5], ["Ga", "8l", 0, 0.3161, 0.3037], ["Al", "4j", 0.5, 0, 0.3866]], "relaxed_in": "r²SCAN", "starting_structure": "a calculated one from the Alexandria database"}, "values": {"mean_charges_e": {"Ca": 1.4, "Ga": -0.54, "Al": 0.93}, "charges_of_unlike_sites_e": {"Ga1": -0.88, "Ga2": -0.37}, "mean_basin_volumes_Å3": {"Ca": 14.9, "Ga": 22.2, "Al": 13.6}}, "ground_state": {"method": "r²SCAN", "program": "our DFT code", "energy_above_hull_meV_per_atom": 105, "magnetic_order": "none"}, "run_times": {"this_property": ["Our DFT code, r²SCAN single point with Bader charges (9 atoms, 480 k-points): 20 s on 4 vCPUs (AMD EPYC)."]}}